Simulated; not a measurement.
{"formula": "LaCeVN4", "space_group": "Cmcm", "property": "plasma frequency and Fermi velocity", "method": {"name": "r²SCAN", "program": "The DFT code and BoltzTraP2 26.3.1", "known_error": "In our tests on 28 metals, its plasma frequencies missed the measured ones by 13% in the median and were mostly too high, most of all in the magnets Fe and FeSn, at 1.7 and 2.6 times the measured."}, "notes": ["The sums over the Fermi surface are at 300 K, without spin–orbit coupling. The plasma frequency is Drude's, unscreened. All electrons are taken to have one mean free path λ, which isn't calculated. Correlations that make electrons heavier are left out.", "Where Ce's 4f states lie at the Fermi level, their correlation can make the real velocity and plasma frequency far lower.", "The remaining notes are on the crystal's structure and ground state.", "r²SCAN leaves the 4f electron of trivalent Ce at the Fermi level, which can make an insulator a metal. A partly filled 4f shell has several states in r²SCAN, and a calculation can end in one that is up to 0.1 eV per atom above the lowest."], "caution": "Some of these results are doubtful; see the notes after them.", "values": {"plasma_frequency_eV": 1.07, "rms_fermi_velocity_1e5_m_per_s": 2.63, "resistivity_times_mean_free_path_1e-16_ohm_m2": 139, "lowest_plasma_frequency_eV": 0.78, "highest_plasma_frequency_eV": 1.25, "resistivity_times_mean_free_path_along_best_axis_1e-16_ohm_m2": 121, "resistivity_times_mean_free_path_along_worst_axis_1e-16_ohm_m2": 154}, "structure": {"cell": {"a": 5.384, "b": 12.757, "c": 5.418}, "sites": [["La", "4c", 0, 0.1103, 0.25], ["Ce", "4c", 0, 0.3948, 0.25], ["V", "4c", 0, 0.7701, 0.25], ["N", "4c", 0, 0.5607, 0.25], ["N", "4c", 0, 0.91, 0.25], ["N", "8d", 0.25, 0.25, 0]], "relaxed_in": "r²SCAN", "starting_structure": "a calculated one from the Alexandria database"}, "ground_state": {"method": "r²SCAN", "program": "dft", "energy_above_hull_meV_per_atom": 35, "magnetic_order": "none"}, "notes_on_the_results": {"notes": ["The plasma frequency is 1.25 eV along a, 1.12 along c and 0.78 along b, with a root mean square of 1.07. On their own k-mesh, these sums have 0.084 states per eV and atom at the Fermi level.", "The resistivity times λ is 121 × 10⁻¹⁶ Ω m² along a, 147 along c and 154 along b, with a harmonic mean of 139.", "A check of the slopes at some points suggests that the interpolation makes the plasma frequency about 4% too low.", "In this method it has few carriers, whose number rests on a slight overlap of the bands, so these figures are only rough.", "The remaining notes are on the crystal's structure and ground state.", "The ground state's bands, in r²SCAN, touch or overlap only slightly, and that functional can close a real gap."]}, "run_times": {"this_property": ["r²SCAN single point with band energies, 19 runs (14 atoms, 270 k-points): from 6 s (bands at 80 k-points) to 96 s (bands at 1,432 k-points) on 16 vCPUs, summing to 11 min.", "BoltzTraP2, band interpolation and Boltzmann transport, 4 runs (14 atoms, 6 bands): from 2 s (80 irreducible k-points) to 11 s (1,326 irreducible k-points) on 4 vCPUs (AMD EPYC), summing to 20 s.", "BoltzTraP2, band interpolation and Boltzmann transport, 2 runs (14 atoms, 6 bands): 41 s (3,484 irreducible k-points) and 6.2 min (10,023 irreducible k-points) on 32 vCPUs (Intel Xeon).", "Together these used 6.7 vCPU-hours."]}}